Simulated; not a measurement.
{"formula": "IrAl3", "space_group": "Cmcm", "property": "optical response and colour of a metal", "method": {"name": "r²SCAN", "program": "dft", "known_error": "In our tests on 21 metals, its reflectance near 633 nm missed the measured one by 4 percentage points in the median, but by 19 to 28 in copper, TiN and AuAl₂, and in an earlier test by 38 in VN."}, "notes": ["The spectrum is that of independent particles, without local fields or spin–orbit coupling. The free electrons' damping isn't calculated, but taken as 0.1 eV. The transitions between bands are smeared by 0.1 eV, and their lifetimes, which would smooth peaks and dips, are left out.", "A reflectance is a flat surface's at normal incidence, and the colour is that of its mirror reflection in daylight. They and ε are means over polarisations. The film is free-standing and has that mean ε, and the sunlight is AM1.5G. The sphere is far smaller than the wavelength, and a value for a range is a mean over photon energy. The dip is the lowest clear local minimum from 390 to 750 nm, and its place is only rough.", "The lowest plasmon is taken as the first energy at which ε₁ rises through zero with an ε₂ under 2, or under 5 if that zero is sharp. The strongest peak of energy loss can lie far higher. Over 8 eV ε₁ often grazes zero, so the plasmon can be many eV wide, and another zero could have counted. Its energy hasn't been tested against measurement."], "caution": "The crystal's structure or ground state is in some doubt; see the notes after the results.", "values": {"unscreened_plasma_energy_of_free_electrons_eV": 3.97, "least_unscreened_plasma_energy_over_polarisations_eV": 2.86, "polarisation_of_plasmon_and_onset": "along c", "lowest_plasmon_eV": 19.75, "interband_onset_eV": null, "reflectance_percent": {"450 nm": 49, "550 nm": 52, "633 nm": 53, "650 nm": 53}, "permittivity_at_633_nm": {"ε1": 12, "ε2": 25}, "dip_in_reflectance": {"wavelength_nm": 460, "reflectance_percent": 49}, "interband_ε2": {"0.5 eV": 20, "0.75 eV": 12, "1 eV": 13, "1.25 eV": 15, "1.5 eV": 21, "2 eV": 25, "3 eV": 19, "5 eV": 13}, "colour_CIELAB": {"L*": 77, "a*": 1, "b*": 3, "C*": 3}, "sunlight_absorbed_by_an_opaque_piece_percent": 49, "daylight_through_a_10_nm_film_percent": 19, "width_of_hyperbolic_range_eV": 0.0, "absorption_of_a_small_sphere_in_water_um2_per_um3": {"400 to 700 nm": 9.6, "700 to 1350 nm": 3.9}, "mean_interband_ε2_from_800_to_2500_nm": 15}, "structure": {"cell": {"a": 2.99, "b": 9.481, "c": 8.42}, "sites": [["Ir", "4c", 0, 0.2398, 0.25], ["Al", "4c", 0, 0.9621, 0.25], ["Al", "8f", 0, 0.3654, 0.5323]], "relaxed_in": "r²SCAN", "starting_structure": "a calculated one from the Alexandria database"}, "ground_state": {"method": "r²SCAN", "program": "dft", "energy_above_hull_meV_per_atom": 69, "magnetic_order": "none"}, "notes_on_the_results": {"notes": ["The free electrons' plasma energy is 3.97 eV (2.9 along a, 4.1 along b and 4.8 along c). The plasmon is given for light polarised along c, where the crystal conducts best. That polarisation's ε₁ first rises through zero at 0.97 eV, but with an ε₂ of 19 that is too damped to count as a plasmon. The lowest zero that is sharp, or has little loss, is the plasmon at 19.75 eV.", "Up to 8 eV, the mean ε₂ of the transitions between bands has a local peak of 25 at 2.0 eV. For light polarised along c, the ε₂ of the transitions between bands is already over 1 at 0.3 eV, the lowest energy that is looked at, so no onset is given. A clear window, in which it stays under 1 just above the plasmon, is looked for only where the plasmon lies under 5 eV.", "At 633 nm, depending on the polarisation, it reflects 49% along a, 54% along b and 56% along c, a contrast of 7 points.", "The absorption of a small sphere of it in water has no strong, clear peak between 0.5 and 5 eV, but rises to 41 μm² per μm³ by 5 eV. The sphere's plasmon needs ε₁ near −3.5 and a small ε₂.", "From 2.90 eV to 3.81 eV, ε₁ is negative for one polarisation and positive for another, and that is the widest of several such stretches. But to count as hyperbolic it has to be larger in size than ε₂ in both, and no such range is 0.05 eV wide. Within that stretch it comes nearest at 3.12 eV, where ε is 14 + 18i along a, −2.7 + 20i along b and 2.6 + 18i along c.", "The remaining notes are on the crystal's structure and ground state.", "The crystal lies 69 meV per atom above another structure of this formula, one from the Materials Project in space group P6_3/mmc."]}, "run_times": {"this_property": ["r²SCAN single point with independent-particle optics (8 atoms, 576 k-points, 288-point k-mesh for the optics, 75 bands, k·p interpolation between the k-points): 59 s on 4 vCPUs (Intel Xeon)."]}}